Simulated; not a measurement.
{"formula": "PdAu2Zn", "space_group": "P4/mmm", "property": "Bader charges", "method": {"name": "r²SCAN, with Bader's analysis of the density", "program": "our DFT code", "known_error": "In our tests on over 100 crystals, our DFT code's and VASP's mean charges of an element differed by 0.01 e in the median, and by about 0.3 e at most, in perchlorates, where our DFT code's match a calculation with all the electrons."}, "notes": ["A Bader charge is not an oxidation state: in a salt it's usually smaller, and in an alloy it also counts how the atoms share the space.", "Our own script averages the atoms' charges, and gives any maximum of the density on a bond between two like atoms of a non-metal or metalloid to those atoms.", "Electrons between the atoms, as in an electride, count as an atom's unless the density has a maximum there.", "The values leave out spin–orbit coupling."], "values": {"mean_charges_e": {"Pd": -0.1, "Au": -0.28, "Zn": 0.67}, "mean_basin_volumes_Å3": {"Pd": 15.8, "Au": 18.0, "Zn": 11.3}}, "structure": {"cell": {"a": 3.96, "c": 4.032}, "sites": [["Pd", "1a", 0, 0, 0], ["Au", "2e", 0, 0.5, 0.5], ["Zn", "1c", 0.5, 0.5, 0]], "relaxed_in": "r²SCAN", "starting_structure": "a calculated one from the Alexandria database"}, "ground_state": {"method": "r²SCAN", "program": "our DFT code", "energy_above_hull_meV_per_atom": 0, "magnetic_order": "none"}, "run_times": {"this_property": ["Our DFT code, r²SCAN single point with Bader charges (4 atoms, 3,168 k-points): 17 s on 4 vCPUs (AMD EPYC)."]}}